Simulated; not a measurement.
{"formula": "LaMg3Ir2", "space_group": "C2/m", "property": "electric field gradients and quadrupole couplings", "method": {"name": "r²SCAN", "program": "dft", "known_error": "These runs use's own PAW data, which differ from the ground state's."}, "notes": ["The gradients are for atoms at rest. Vzz is the tensor's principal value of largest size. A coupling is the size of eQVzz/h, for the isotope's tabulated quadrupole moment Q (Stone, IAEA, INDC(NDS)-0833, 2021). A site's number counts its element's sites in the structure's order.", "Spin–orbit coupling is left out, which can move the gradients at and beside Ir. In our tests it moved some heavy elements' by next to nothing, and Bi's in Bi₂Se₃ by over half."], "caution": "Some of these results are doubtful; see the notes after them.", "structure": {"cell": {"a": 16.422, "b": 4.163, "c": 8.473, "beta": 120.64}, "sites": [["La", "4i", 0.1458, 0, 0.2196], ["Mg", "4i", 0.0415, 0, 0.7115], ["Mg", "4i", 0.3193, 0, 0.0907], ["Mg", "4i", 0.3912, 0, 0.4895], ["Ir", "4i", 0.2066, 0, 0.7222], ["Ir", "4i", 0.496, 0, 0.1436]], "relaxed_in": "r²SCAN", "starting_structure": "a calculated one from the Alexandria database"}, "values": {"sites": {"La": {"Vzz_1e21_V_per_m2": 4.3, "asymmetry": 0.76, "isotope": "139La", "quadrupole_coupling_size_MHz": 21.4, "highest_NQR_line_MHz": 4.3}, "Mg1": {"Vzz_1e21_V_per_m2": 1.97, "asymmetry": 0.29, "isotope": "25Mg", "quadrupole_coupling_size_MHz": 9.49, "highest_NQR_line_MHz": 2.8}, "Mg2": {"Vzz_1e21_V_per_m2": -0.69, "asymmetry": 0.7, "isotope": "25Mg", "quadrupole_coupling_size_MHz": 3.34, "highest_NQR_line_MHz": 0.929}, "Mg3": {"Vzz_1e21_V_per_m2": 2.71, "asymmetry": 0.69, "isotope": "25Mg", "quadrupole_coupling_size_MHz": 13.0, "highest_NQR_line_MHz": 3.62}, "Ir1": {"Vzz_1e21_V_per_m2": -16.1, "asymmetry": 0.79, "Vzz_axis": "towards a neighbouring Mg", "isotope": "191Ir", "quadrupole_coupling_size_MHz": 317, "highest_NQR_line_MHz": 174}, "Ir2": {"Vzz_1e21_V_per_m2": -16.8, "asymmetry": 0.16, "Vzz_axis": "at 13° to its shortest bond (to Ir)", "isotope": "191Ir", "quadrupole_coupling_size_MHz": 331, "highest_NQR_line_MHz": 166}}}, "ground_state": {"method": "r²SCAN", "program": "dft", "energy_above_hull_meV_per_atom": 62, "magnetic_order": "none"}, "notes_on_the_results": {"notes": ["By Löwdin's projections in the DFT code, Ir1's d orbitals hold 8.66 electrons, and dxy + dx²−y² − (dxz + dyz)/2 − dz² is −0.03, with z along the axis of Vzz; Ir2's d orbitals hold 8.45 electrons, and dxy + dx²−y² − (dxz + dyz)/2 − dz² is +0.17, with z along the axis of Vzz. These counts move charge from anions to cations, so they compare only between sites with like neighbours, and to about 0.03 electron. A positive imbalance makes Vzz more positive, but uneven p orbitals, which aren't counted, often outweigh it.", "The gradient at Ir1 and Ir2 is less sure than the known error says.", "At La, Mg1, Mg2 and Mg3, a coarser mesh of k-points may change the gradient by up to a quarter, or by 0.04 × 10²¹ V/m² where it is small."]}, "run_times": {"this_property": ["r²SCAN single point with electric field gradients (12 atoms, 864 k-points): 31 s on 16 vCPUs (Intel Xeon).", "r²SCAN single point with electric field gradients on a coarser k-mesh as a check (12 atoms, 384 k-points): 77 s on 4 vCPUs (Intel Xeon).", "r²SCAN single point (12 atoms, 384 k-points): 13 s on 16 vCPUs (AMD EPYC).", "Together these used 17 vCPU-minutes."]}}